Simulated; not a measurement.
{"formula": "MgTe", "space_group": "P6_3/m", "property": "refractive index and optical absorption", "method": {"name": "r²SCAN+rVV10 by independent particles, moved to HSE06's gap, without excitons, local fields, phonons or spin–orbit coupling", "program": "dft", "known_error": "In our tests on 54 crystals with direct gaps over 1.2 eV, it missed the refractive index measured below the gap by 3% on average, while Abbe numbers were about a quarter too high, and absorption near the edge was often only half the measured."}, "notes": ["If p, d or f levels of Te form a band edge, spin–orbit coupling mixes them, which can shrink the spread between polarisations.", "The onsets share the error of HSE06's gap. In our tests on 150 semiconductors to which it gave 1 to 4 eV, HSE06 missed the measured gap by 0.3 eV on average, and was up to about 1 eV too narrow in ionic ones.", "The remaining notes are on the crystal's structure and ground state.", "The gap in r²SCAN+rVV10 is typically 20 to 30% too narrow, by our tests.", "With spin–orbit coupling a gap in r²SCAN+rVV10 is usually too narrow, so it needn't be nearer the real one than the gap without."], "caution": "Some of these results are doubtful; see the notes after them.", "values": {"refractive_index_at_long_wavelengths": 2.1, "electronic_permittivity": 4.4, "refractive_index_at_589_nm": 2.21, "refractive_index_at_589_nm_by_polarisation": {"across c": 2.2, "along c": 2.23}, "birefringence_at_long_wavelengths": 0.025, "birefringence_at_589_nm": 0.03, "abbe_number": 13, "onset_of_direct_absorption_at_1_per_μm_eV": 3.58, "onset_above_band_gap_eV": 0.09, "onset_of_direct_absorption_at_10_per_μm_eV": 4.13, "direct_absorption_at_589_nm_per_μm": 0, "efficiency_of_an_ideal_solar_cell_0.5_μm_thick_by_direct_absorption_percent": 1.0}, "structure": {"cell": {"a": 10.948, "c": 4.629}, "sites": [["Mg", "6h", 0.0685, 0.4217, 0.25], ["Te", "6h", 0.0918, 0.6903, 0.25]], "relaxed_in": "r²SCAN+rVV10", "starting_structure": "a calculated one from the Alexandria database"}, "ground_state": {"method": "r²SCAN+rVV10", "program": "dft", "energy_above_hull_meV_per_atom": 101, "magnetic_order": "none"}, "notes_on_the_results": {"notes": ["Every transition is moved up by 0.27 eV, which makes the least direct gap 3.49 eV, as in HSE06. That is also its band gap.", "The transition across r²SCAN+rVV10's least direct gap, at Γ, is allowed: its Kane energy 2|p|²/m is 3.87 eV, as a mean over polarisations (0.00 across c and 12 along c).", "Some polarisation reaches 1 per μm at 3.50 eV, and at 3.72 eV all of them do, a spread of 0.22 eV. By axis, it is first reached at 3.72 eV across c and 3.50 eV along c.", "Up to 10 eV, the mean ε₂, smoothed by 0.1 eV, has a peak of 11 at 5.5 eV.", "Spin–orbit coupling, which is left out, narrows the least direct gap by 0.22 eV, and may move the onsets by as much.", "The remaining notes are on the crystal's structure and ground state.", "The crystal lies 101 meV per atom above another structure of this formula, a measured one (COD 1538744) in space group P6_3mc."]}, "run_times": {"this_property": ["HSE06 single point with band energies (12 atoms, 16 k-points, bands at 2 k-points): 14 s on 16 vCPUs (AMD EPYC).", "r²SCAN+rVV10 single point with independent-particle optics (12 atoms, 54 k-points, 159 bands, k·p interpolation between the k-points): 2.3 min on 4 vCPUs (Intel Xeon).", "r²SCAN+rVV10 single point with independent-particle optics (12 atoms, 54 k-points, 1 k-point for the optics, 32 empty bands): 50 s on 4 vCPUs (Intel Xeon).", "Together these used 16 vCPU-minutes."]}}